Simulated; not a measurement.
{"formula": "Na3Tm2InSe6", "space_group": "C2/m", "property": "point defect", "of": {"defect": "N on Se's site", "site": ["Se", "4i", 0.247, 0, 0.7281]}, "method": {"name": "DD-RSH-CAM supercell at one k-point, with the atoms held where r²SCAN+rVV10 left them after a search in PBEsol, and corrected for its size", "program": "VASP 6.6.1, with our DFT code for the band gap and the permittivities, and pydefect 0.10.1 for the correction", "known_error": "Four deep acceptors' levels were 0.4 to 1.2 eV deeper than measured."}, "notes": ["Charges from +1 to −1 were calculated, in a supercell of 48 atoms whose images lie 10.8 Å apart. There, at one mean-value k-point, away from Γ, VASP relaxed eleven defect structures with PBEsol, and then, with r²SCAN+rVV10, the best at each charge that the defect held. A relaxation stops, often at its first step in the second functional, once it is predicted to gain under 4 meV more in the first or 8 meV in the second, and that gain is counted. One that runs out of steps may have up to 50 meV left. The size correction (after Kumagai and Oba) uses a static permittivity of 9.2 to 16.6 by axis. Of two sites it is on the one that is lowest at a charge of −1, by 0.02 eV in PBEsol. Its other charges were started only there, and on another site its levels may differ.", "Only the nearest neighbours are listed, so longer bonds may be left out.", "The remaining notes are on the crystal's structure and ground state.", "Tm is calculated as trivalent, with its 4f electrons held in the core, so their moment and levels are left out. Its PAW file is pslibrary's, regenerated with an added f projector that was set by agreement with VASP.", "Tm's empty 4f level may really lie below the conduction band, and narrow the gap.", "The gap in r²SCAN+rVV10 is typically 20 to 30% too narrow, by our tests."], "caution": "Some of these results are doubtful; see the notes after them.", "structure": {"cell": {"a": 6.973, "b": 12.076, "c": 7.272, "beta": 108.61}, "sites": [["Na", "2a", 0, 0, 0], ["Na", "4g", 0, 0.3342, 0], ["Tm", "4h", 0, 0.1667, 0.5], ["In", "2d", 0, 0.5, 0.5], ["Se", "4i", 0.247, 0, 0.7281], ["Se", "8j", 0.2409, 0.3353, 0.7289]], "relaxed_in": "r²SCAN+rVV10", "starting_structure": "a calculated one from the Alexandria database"}, "values": {"host_band_gap_eV": 2.67, "stable_charges": [1, -1], "transition_levels": [{"charges": "+1/-1", "above_valence_band_eV": 0.81, "below_conduction_band_eV": 1.86}]}, "ground_state": {"method": "r²SCAN+rVV10", "program": "our DFT code", "energy_above_hull_meV_per_atom": 19, "magnetic_order_without_4f_moments": "none"}, "notes_on_the_results": {"notes": ["VASP then ran DD-RSH-CAM on three of the defect's structures and on the perfect cell, with the atoms held. Those are the states that were stable in r²SCAN or might become so, and the hybrid hasn't tested any other charge. The valence-band top is the perfect cell's highest level, moved by r²SCAN's step from its k-point to the true top, and the gap of 2.7 eV is DD-RSH-CAM's by our DFT code. The 4f electrons of Tm are held in the core, so any band edge, level or trapping that they would bring is left out. DD-RSH-CAM's share of exact exchange falls from 100% at short range to 17% at long range, which is the inverse of the crystal's electronic permittivity, and is half way between at 0.4 Å.", "As the Fermi level rises through the gap, the defect's charge goes from +1 to −1. (+1/−1) lies 0.81 eV above the valence-band top and 1.86 eV below the conduction-band bottom. It takes more than one electron at once (negative U), and there the charge 0 lies 0.39 eV higher.", "Counting from the valence-band top, the study from r²SCAN+rVV10's energies, in HSE06's gap of 2.2 eV, has (+1/0) unsettled at 0.20 eV; (0/−1) at 0.43 eV. That puts (0/−1) 1.77 eV below HSE06's conduction-band bottom. That study's energy at a charge of 0 isn't plain r²SCAN's, whose self-interaction tends to spread a carrier. The trapped hole's energy is taken from its orbital, as calculated in the same structure without that carrier.", "At a charge of −1, it has 2 Tm at 2.16 Å, 1 In at 2.22 Å and 1 Na at 3.18 Å, where Se had 1 In at 2.78 Å, 2 Tm at 2.82 Å and 3 Na at 2.97 to 3.01 Å (of which 2 Na are now 3.26 to 3.31 Å away), and lies 0.6 Å off the site. At a charge of +1, it has 1 Se at 2.03 Å, 1 In at 2.24 Å and 2 Tm at 2.28 to 2.42 Å, where Se had 1 In at 2.78 Å, 2 Tm at 2.82 Å and 3 Na at 2.97 to 3.01 Å (of which 3 Na are now 3.89 to 4.51 Å away), and lies 1.6 Å off the site.", "With self-interaction taken out, the study in r²SCAN traps a hole 0.43 eV from the valence-band top, at a charge of 0. Methods can differ by half an eV or more on such a carrier, even on one structure."]}, "run_times": {"this_property": ["Our DFT code, r²SCAN DFPT permittivity and Born charges with their ground state (12 atoms, 60 k-points, 320-point k-mesh for the field's response in a reduced basis): 8.7 min on 16 vCPUs (Intel Xeon).", "Our DFT code, RPA@r²SCAN dielectric matrix at one q-point with its ground state (12 atoms, 3 k-points, 1,210 empty bands, 150 eV screening cutoff): 30 s on 16 vCPUs (Intel Xeon).", "Our DFT code, DD-RSH-CAM single point (12 atoms, 36 k-points): 1.8 min on 16 vCPUs (Intel Xeon).", "Our DFT code, DD-RSH-CAM's screened stand-in single point with band energies (12 atoms, 36 k-points, bands at 2 k-points): 5.4 min on 16 vCPUs (Intel Xeon).", "Our DFT code, r²SCAN single point, 2 runs (12 atoms): 21 s (32 k-points) and 47 s (135 k-points) on 4 vCPUs (Intel Xeon).", "Our DFT code, r²SCAN single point with band energies (12 atoms, 32 k-points, bands at 84 k-points): 12 s on 16 vCPUs (AMD EPYC).", "Our DFT code, r²SCAN single point with band energies, 3 runs (12 atoms): from 13 s (32 k-points, bands at 11 k-points) to 25 s (84 k-points, bands at 4 k-points) on 4 vCPUs (Intel Xeon), summing to 57 s.", "Our DFT code, HSE06 single point with band energies (12 atoms, 36 k-points, bands at 2 k-points): 97 s on 16 vCPUs (AMD EPYC).", "Our DFT code, r²SCAN DFPT Γ-point phonons, permittivity and Born charges with their ground state (12 atoms, 60 k-points, 320-point k-mesh for the field's response in a reduced basis): 15 min on 16 vCPUs (Intel Xeon).", "pydefect, finite-size charge corrections, 21 runs: 1 to 3 s each on 4 vCPUs (AMD EPYC), summing to 40 s.", "Its runs, timed or not, include those on the perfect crystal, and the semilocal search for the defect's structures."]}}